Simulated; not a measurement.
{"formula": "CaAcReO6", "space_group": "P312", "property": "electric field gradients and quadrupole couplings", "method": {"name": "r²SCAN", "program": "dft", "known_error": "In our tests on 74 crystals, 83 quadrupole couplings of various elements lay typically 10% from the measured ones, and within 25% four times in five, though small ones can be far off."}, "notes": ["The gradients are for atoms at rest. Vzz is the tensor's principal value of largest size. A coupling is the size of eQVzz/h, for the isotope's tabulated quadrupole moment Q (Stone, IAEA, INDC(NDS)-0833, 2021). The gradients are calculated with harder PAW data than usual, which can change the gradients at elements other than Re by about a tenth.", "Spin–orbit coupling is left out, which can move the gradients at and beside Re. In our tests it moved some heavy elements' by next to nothing, and Bi's in Bi₂Se₃ by over half.", "The remaining notes are on the crystal's structure and ground state.", "The gap in r²SCAN is typically 20 to 30% too narrow, by our tests."], "values": {"sites": {"Ca": {"Vzz_1e21_V_per_m2": 2.33, "asymmetry": 0.0, "isotope": "43Ca", "quadrupole_coupling_size_MHz": 2.3, "highest_NQR_line_MHz": 0.492}, "Ac": {"Vzz_1e21_V_per_m2": -6.43, "asymmetry": 0.0}, "Re": {"Vzz_1e21_V_per_m2": 0.68, "asymmetry": 0.0, "Vzz_axis": "along c", "isotope": "187Re", "quadrupole_coupling_size_MHz": 31.8, "highest_NQR_line_MHz": 9.55}, "O": {"Vzz_1e21_V_per_m2": 1.9, "asymmetry": 0.21, "isotope": "17O", "quadrupole_coupling_size_MHz": 1.18, "highest_NQR_line_MHz": 0.35}}}, "structure": {"cell": {"a": 5.56, "c": 5.141}, "sites": [["Ca", "1a", 0, 0, 0], ["Ac", "1d", "1/3", "2/3", 0.5], ["Re", "1e", "2/3", "1/3", 0], ["O", "6l", 0.3878, 0.058, 0.7909]], "relaxed_in": "r²SCAN", "starting_structure": "a calculated one from the Alexandria database"}, "ground_state": {"method": "r²SCAN", "program": "dft", "energy_above_hull_meV_per_atom": 50, "magnetic_order": "none"}, "notes_on_the_results": {"notes": ["By Löwdin's projections, Re's d orbitals hold 4.47 electrons, and dxy + dx²−y² − (dxz + dyz)/2 − dz² is 0.00, with z along the axis of Vzz. These counts move charge from anions to cations, so they compare only between sites with like neighbours, and to about 0.03 electron. A positive imbalance makes Vzz more positive, but uneven p orbitals, which aren't counted, often outweigh it."]}, "run_times": {"this_property": ["r²SCAN single point with electric field gradients (9 atoms, 324 k-points, 800 eV cutoff): 70 s on 4 vCPUs (Intel Xeon).", "r²SCAN single point (9 atoms, 324 k-points): 28 s on 4 vCPUs (Intel Xeon).", "Together these used 6.5 vCPU-minutes."]}}